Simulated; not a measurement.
{"formula": "K2BiNpO6", "space_group": "Fm-3m", "property": "relaxed structure and formation energy", "method": {"name": "r²SCAN", "program": "dft", "known_error": "On compounds of Pa to Cm in our tests, with or without rVV10, it missed over 50 measured formation enthalpies by 0.07 to 0.08 eV per atom and 147 volumes by 2.2% on average."}, "notes": ["A learned potential took the relaxation's first steps, and DFT finished it. No distortion of lower symmetry was looked for, except any that an order of spins or orbitals brings, so the crystal may be unstable against one.", "The values with spin–orbit coupling rest on a further run, with no atom moved. All the others leave it out. With Pa to Cm we haven't tested the coupling's effect on the formation energy against measurement, and it can differ much between functionals and between programs.", "The hull is built from a list of measured and predicted phases of these elements, in the same method. Most of those were relaxed by a learned potential and then loosely by DFT, which in a few left the potential's cell as it was.", "In our tests the cohesive energies of Th to Cm missed by up to 1 eV per atom.", "Without spin–orbit coupling, which lowers free atoms of Tl, Pb, Bi and Po, the cohesive energy is too high.", "Our list of phases has no other structure of this formula, so none was compared.", "Neptunium has no stable isotope, so this crystal is radioactive.", "Where empty 5f levels set the gap, that in r²SCAN can be far narrower than a hybrid functional's, and we haven't tested it against measurement.", "With spin–orbit coupling a gap in r²SCAN is usually too narrow, so it needn't be nearer the real one than the gap without."], "caution": "Some of these results are doubtful; see the notes after them.", "structure": {"cell": {"a": 8.655}, "sites": [["K", "8c", 0.25, 0.25, 0.25], ["Bi", "4a", 0, 0, 0], ["Np", "4b", 0.5, 0.5, 0.5], ["O", "24e", 0.2669, 0, 0]], "relaxed_in": "r²SCAN", "before_relaxation": {"source": "a calculated one from the Alexandria database", "space_group": "Fm-3m", "cell": {"a": 8.747}, "sites": [["K", "8c", 0.25, 0.25, 0.25], ["Bi", "4a", 0, 0, 0], ["Np", "4b", 0.5, 0.5, 0.5], ["O", "24e", 0.2676, 0, 0]]}}, "values": {"formation_energy_eV_per_atom": -2.2, "energy_above_hull_meV_per_atom": 36, "cohesive_energy_eV_per_atom": 4.74, "band_gap_eV": 0.69, "gap_is_direct": true, "least_direct_gap_eV": 0.69, "density_g_per_cm3": 6.35, "volume_Å3_per_atom": 16.21, "magnetic_order": "none", "formation_energy_with_spin_orbit_eV_per_atom": -2.185, "band_gap_with_spin_orbit_eV": 0.59, "least_direct_gap_with_spin_orbit_eV": 0.61, "dimensions_of_bonding": 3, "is_polar": false, "nearest_neighbours_Å": {"Np–O": 2.02, "Bi–O": 2.31, "K–O": 3.06}, "neighbours": {"K": "12 O at 3.06 Å [KO₁₂ cuboctahedron]", "Bi": "6 O at 2.31 Å [BiO₆ octahedron]", "Np": "6 O at 2.02 Å [NpO₆ octahedron]", "O": "1 Np at 2.02 Å, 1 Bi at 2.31 Å and 4 K at 3.06 Å"}, "shortest_distances_of_other_pairs_Å": {"K–Bi": 3.75, "K–Np": 3.75}, "lowest_mixture_of_other_formulas": [{"formula": "K2NpO4", "space_group": "I4/mmm", "share_of_atoms": 0.7, "formation_energy_eV_per_atom": -2.722, "structure_is_from": "the Materials Project"}, {"formula": "BiO2", "space_group": "C2/c", "share_of_atoms": 0.3, "formation_energy_eV_per_atom": -1.1, "structure_is_from": "the Materials Project"}], "energy_above_that_mixture_meV_per_atom": 36}, "notes_on_the_results": {"notes": ["With a gap as narrow as this crystal's, r²SCAN can put the wrong valley lowest, as it does in Ge.", "Through its 6 O, Bi shares corners with 6 Np. Through its 6 O, Np shares corners with 6 Bi. That count leaves out K.", "The formation energy is relative to bcc K, rhombohedral Bi, α-Np and O₂ molecules.", "The relaxed crystal is itself among the listed phases, one from Alexandria.", "No moments survive from a start with parallel spins.", "The band gap is direct, at Γ.", "Spin–orbit coupling changes the gap by at most a third, and on average narrows the direct gaps by under a third of the least one, so the bands are taken not to be inverted by it."]}, "run_times": {"relaxation_and_ground_state": ["The learned potential PET-OMat, first guess at the structure, which DFT may not use (10 atoms): 14 s on 4 vCPUs (AMD EPYC).", "r²SCAN single point, 4 runs (10 atoms): from 3 s (4×4×4 k-mesh) to 24 s (4×4×4 k-mesh, spin-polarised) on 4 vCPUs, summing to 45 s.", "r²SCAN relaxation (10 atoms, 5×5×5 k-mesh, 4 steps): 14 s on 4 vCPUs (Intel Xeon).", "r²SCAN single point with band energies, 2 runs (10 atoms, 5×5×5 k-mesh): 3 s (bands at 2 k-points) and 7 s (bands at 47 k-points) on 4 vCPUs (AMD EPYC).", "r²SCAN+SOC single point with band energies (10 atoms, 4×4×4 k-mesh, bands at 7 k-points): 20 s on 4 vCPUs (AMD EPYC).", "r²SCAN+SOC single point with band energies (10 atoms, 4×4×4 k-mesh, with a search for the band edges over many further k-points): 35 s on 16 vCPUs (AMD EPYC).", "Together these used 16 vCPU-minutes."]}}